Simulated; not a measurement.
{"material": "amorphous Si₇₇K₁₄Mg₉ oxide", "nominal_atomic_percent": {"K": 5.19, "Mg": 3.33, "O": 62.96, "Si": 28.52}, "how_its_cells_were_made": "The learned potential PET-MAD-S 1.6 cooled 6 melts of about 101 atoms (starting temperature 3900 to 4500 K) at 86 to 99 K/ps, with its pressure corrected to DFT's, to 45% of their starting temperature, and then to 300 K in a few ps. VASP, in r²SCAN+rVV10 without spin, then relaxed each glass's atoms and volume at 0 K. Springs kept the hot anions from pairing. So fast a quench leaves more disorder than a real glass has, and the composition may really crystallise or unmix.", "cells": 6, "density": {"method": "The volume that VASP's r²SCAN+rVV10 gave after the learned potential's quench.", "known_error": "It was 4% from the measured density (root mean square) in 45 oxide glasses and dense films.", "caution": "Some of these results are doubtful; see the notes after them.", "g_per_cm3": 2.36, "notes_on_the_results": {"caution": ["In cell 1, 7.8% of the volume lies over 2.2 Å from any atom, where another cell of this glass has 1%. Such holes can put the density, the conductivity and the dielectric constants far under a dense film's."]}}, "thermal_conductivity": {"method": "Calculated by the harmonic theory of Allen and Feldman, in r²SCAN+rVV10 without spin, by our plane-wave PAW DFT code. That relaxed each cell's atoms again at its volume, to 0.003 eV/Å, and found its force constants by perturbation theory, at 500 eV and Γ. They were interpolated to 4×4×4 wavevectors, with the long-ranged forces of the Born charges. A mode's diffusivity sums its couplings to the others by the heat flux, and we gave that sum's delta function a Gaussian's standard deviation of 1.4 to 1.5 meV, which is four spacings of the lower half of the modes. The modes have Bose–Einstein statistics, and the structure is frozen at every temperature. Anharmonicity, the long free paths of sound waves, any electrons' heat and a film's interfaces are left out.", "known_error": "It usually reads low, and it failed its check on films. For about 55 bulk oxide glasses at room temperature, it gave a median 0.8 of the measured value, and 0.65 to 1.1 for eight in ten. About a quarter of those were measured as diffusivities, which we multiplied by our own heat capacities. For 19 oxide and nitride films the median was 0.8 too, but that range was 0.5 to 1.6, and it predicted the changes between one laboratory's films no better than assuming none. In–Zn and In–Ga–Zn oxides read 0.45 to 0.75, and no oxide of Hf or Zr could be checked. Other temperatures are nearly unchecked, and the cold values can be much lower still, as Si₃N₄'s was at 100 K.", "numerical_tests": "In tests on three to fourteen oxide cells each, other k-points, a higher cutoff or HSE06 moved the value at 300 K by under 2%. Twice the atoms moved Al₂O₃'s by 2%, and SiO₂'s by −1 ± 8%. VASP's force constants, with our own sum, agreed within 3% in two cells.", "at_300_k_w_per_m_k": 0.816, "its_standard_error_over_the_cells": 0.02, "by_cell_at_300_k_w_per_m_k": {"1": 0.736, "2": 0.838, "3": 0.779, "4": 0.897, "5": 0.786, "6": 0.859}, "thermal_diffusivity_at_300_k_mm2_per_s": 0.465, "by_temperature_w_per_m_k": {"100 K": 0.418, "150 K": 0.573, "200 K": 0.681, "250 K": 0.758, "300 K": 0.816, "400 K": 0.896, "500 K": 0.946, "600 K": 0.979}}, "minimum_thermal_conductivity": {"method": "Cahill and Pohl's formula, for comparison, with the speeds of sound from Voigt's averages of VASP's r²SCAN+rVV10 elastic constants. For those a learned potential proposed how the ions follow a strain.", "known_error": "For about 75 oxides and nitrides, the value at 300 K was a median 1.0 times the measured one, and 0.7 to 1.6 for eight in ten. Such cells' Young's moduli average about a fifth under the measured ones, so the speeds are probably a tenth low.", "longitudinal_and_transverse_speeds_km_per_s": [5.27, 3.21], "at_300_k_w_per_m_k": 0.96, "at_high_temperature_w_per_m_k": 1.1}, "thermodynamics": {"method": "Our harmonic sums over the same r²SCAN+rVV10 modes of our DFT code, at constant volume.", "known_error": "They weren't checked against measurements. They leave out anharmonicity, expansion, the glass transition and the configurational entropy.", "heat_capacity_j_per_g_k": {"100 K": 0.292, "150 K": 0.439, "200 K": 0.559, "250 K": 0.659, "300 K": 0.743, "400 K": 0.869, "500 K": 0.954, "600 K": 1.01}, "vibrational_entropy_at_300_k_j_per_k_and_mole_of_atoms": 15.9, "zero_point_energy_mev_per_atom": 97.1}, "vibrations": {"method": "Our sums over the same harmonic r²SCAN+rVV10 modes and Allen–Feldman diffusivities of our DFT code, with the cells pooled. A participation ratio is 1 where all atoms share a mode's energy equally.", "known_error": "They weren't checked against measurements. In four cells of various glasses, VASP's wavenumbers agreed within about 5 cm⁻¹ (root mean square). So small a cell describes the lowest band poorly, and overstates a localised mode's participation ratio.", "columns": ["per cent of the modes", "their mean diffusivity in mm²/s", "per cent of the conductivity at 300 K", "their mean participation ratio at Γ", "per cent of the infrared intensity at Γ, by the Born charges of every cell"], "by_wavenumber_per_cm": {"0 to 100": [8.3, 0.715, 20.1, 0.25, 0.4], "100 to 200": [13.2, 0.628, 27.5, 0.38, 1.0], "200 to 300": [12.1, 0.521, 19.4, 0.45, 1.6], "300 to 400": [12.5, 0.423, 14.6, 0.47, 4.5], "400 to 500": [11.9, 0.327, 9.3, 0.45, 10.4], "500 to 600": [5.5, 0.227, 2.5, 0.36, 3.3], "600 to 700": [4.9, 0.258, 2.0, 0.32, 3.2], "700 to 800": [6.4, 0.244, 2.0, 0.29, 5.3], "800 to 900": [4.6, 0.124, 0.6, 0.19, 5.1], "900 to 1000": [4.1, 0.086, 0.3, 0.1, 17.1], "1000 to 1100": [8.6, 0.192, 0.9, 0.22, 33.5], "1100 to 1200": [6.5, 0.265, 0.8, 0.2, 12.4], "1200 to 1300": [1.4, 0.16, 0.1, 0.06, 2.3]}}, "dielectric_response": {"method": "Perturbation theory in r²SCAN+rVV10 by our DFT code, on a shifted 2×2×2 mesh, with the ions' part from the harmonic modes at Γ. One soft mode can dominate that part in a cell, so these are medians over every cell.", "known_error": "These weren't themselves checked against measurements. In 356 oxide cells both constants were a median 2% above those of a method in VASP, whose static constant erred by about 25% against measured oxides. That one was 1.6 to 1.8 times too high for five of nine films with much La or Zr, and only 0.4 to 0.6 of the four highest measured constants, those of Nb₂O₅, SrTa₂O₆, LaLuO₃ and a bismuth borate.", "electronic_dielectric_constant": 2.23, "static_dielectric_constant": 5.02, "mean_born_charges_e": {"K": 1.18, "Mg": 1.94, "O": -1.61, "Si": 3.12}}, "run_times": ["r²SCAN+rVV10 relaxation, perturbation theory with a field and Allen–Feldman sums in our DFT code, 6 runs (98 to 102 atoms): 387 to 564 s each on 16 vCPUs (AMD EPYC)."]}